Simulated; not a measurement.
{"material": "amorphous Y₀.₇Si₀.₃O₁.₄₁N₀.₁₆ on GaN", "family": "amorphous insulators on GaN and silicon carbide", "design": {"channel": "GaN", "host": "Y", "guest": "Si", "share": 0.3, "nitrogen": 0.1}, "what": "one cell of amorphous Y₀.₇Si₀.₃O₁.₄₁N₀.₁₆", "formula": "Y28N6O57Si12", "method": "Quenched from the melt with the learned potential PET-MAD, which also gave the vibrations, and relaxed with its cell in r²SCAN (our DFT code). The gap with vibrations is from one snapshot, so its difference from the gap at rest is noisy. A gap is at Γ. It passes over one filled level for every 20 anions, and up to as many empty ones that are spread over fewer than ten atoms. The optical permittivity is from r²SCAN in VASP.", "check_against_measurements": {"summary": "Barriers for holes were compared with 18 photoemission values from three groups, mostly of simple oxides on GaN. A change of insulator within one group's values was 0.63 eV off, against 1.03 eV for predicting no change, but among the metal oxides alone it was hardly better than predicting no change. Barriers for electrons failed the same check (1.6 eV off, no better than no change), and oxynitrides, the interface's own dipole and the other properties are unchecked.", "properties": {"barrier for holes": {"bar": "missed, with an error in a change of 0.63 eV, where 0.5 was allowed and predicting no change gives 1.03", "least_change_taken_as_resolved": "0.65 eV"}}, "failed": {"barrier for electrons": "an error in a change of 1.63 eV, against a bar of 0.50 and 1.60 for predicting no change"}}, "known_limit": "Against 12 measured cases on GaN and SiC, ten of this method's conduction edges were within about 0.8 eV, as often high as low. MgO's was about 3 eV too low, and that of an oxide of Al and Ti 1.5 eV too high. So a change in the barrier for electrons between insulators was no better than predicting none.", "caveats": ["By our own rule, a cell is partly crystallised if its cations' strongest Bragg peak is over half a perfect crystal's. Glassy ones have 0.15 to 0.4 of it, and some lie between.", "The hybrid's gaps of these glasses can miss those of real films by about 2 eV either way. Silica's is 9.9 eV against a measured 8.9 (Afanas'ev and Stesmans, 2000), and MgO's barriers on GaN are 2.3 eV for holes and 0.1 for electrons, against a measured 1.2 and 2.8 (Supardan and colleagues, 2019)."], "quench_ps": 13.8, "partly_crystallised": false, "density_g_cm3": 4.415, "optical_permittivity_zz": 3.488, "gap_ev": {"r2scan": 4.02, "hse06": 4.926, "dielectric_dependent_pbe0": 5.977, "dielectric_dependent_pbe0_with_vibrations": 5.884}, "cations": {"Si": {"anions_around": 4.0, "median_bond_angstrom": 1.64}, "Y": {"anions_around": 6.536, "median_bond_angstrom": 2.323}}, "largest_force_left_ev_angstrom": 0.04, "structure_from_learned_potential": {"lattice_angstrom": [[11.323, 0.0, 0.0], [0.0, 11.323, 0.0], [0.0, 0.0, 11.323]], "sites_fractional": [["Si", 0.102, 0.6571, 0.4916], ["O", 0.3098, 0.0916, 0.2112], ["Y", 0.5165, 0.4575, 0.2074], ["Y", 0.5702, 0.177, 0.6095], ["Y", 0.6289, 0.0862, 0.9994], ["Y", 0.8466, 0.8202, 0.5186], ["O", 0.1506, 0.9673, 0.8151], ["O", 0.3263, 0.8534, 0.1809], ["O", 0.568, 0.7242, 0.9425], ["O", 0.1408, 0.6594, 0.8446], ["O", 0.1295, 0.5529, 0.5922], ["O", 0.7477, 0.3539, 0.9203], ["Y", 0.8794, 0.5407, 0.3155], ["O", 0.7902, 0.1466, 0.119], ["Si", 0.5687, 0.9563, 0.4828], ["O", 0.5741, 0.0258, 0.1702], ["O", 0.9353, 0.5014, 0.9115], ["Y", 0.6498, 0.6862, 0.3517], ["O", 0.0122, 0.7359, 0.5736], ["Y", 0.329, 0.0359, 0.8413], ["Si", 0.4955, 0.6018, 0.9737], ["Si", 0.651, 0.2881, 0.8408], ["Y", 0.9166, 0.3214, 0.8357], ["O", 0.7438, 0.7601, 0.7034], ["O", 0.7877, 0.6129, 0.4851], ["O", 0.7263, 0.2815, 0.5331], ["Y", 0.2819, 0.5788, 0.7308], ["O", 0.8414, 0.7507, 0.3251], ["O", 0.8537, 0.368, 0.1808], ["Y", 0.9708, 0.6193, 0.7513], ["Y", 0.7611, 0.9654, 0.2687], ["Si", 0.8471, 0.2572, 0.4622], ["O", 0.5838, 0.5005, 0.0241], ["Y", 0.7222, 0.4693, 0.5885], ["Y", 0.2659, 0.6525, 0.2333], ["Si", 0.8037, 0.0555, 0.8027], ["O", 0.661, 0.8039, 0.1815], ["O", 0.2012, 0.4778, 0.1591], ["O", 0.2111, 0.7336, 0.4391], ["Si", 0.3302, 0.344, 0.5051], ["Si", 0.7725, 0.255, 0.2134], ["O", 0.3833, 0.6584, 0.579], ["Y", 0.8038, 0.7833, 0.0414], ["O", 0.9208, 0.9565, 0.3919], ["N", 0.8678, 0.9657, 0.6956], ["Y", 0.5568, 0.8507, 0.7822], ["O", 0.9051, 0.6241, 0.1209], ["O", 0.5454, 0.2503, 0.9328], ["O", 0.6931, 0.539, 0.2392], ["N", 0.092, 0.2588, 0.7476], ["Y", 0.2213, 0.2792, 0.1482], ["Y", 0.0067, 0.8055, 0.2502], ["O", 0.4393, 0.2557, 0.4756], ["O", 0.1462, 0.9392, 0.287], ["N", 0.9062, 0.9182, 0.1236], ["O", 0.2186, 0.4287, 0.8673], ["O", 0.1315, 0.7188, 0.1067], ["Y", 0.4961, 0.8472, 0.0991], ["O", 0.4175, 0.1639, 0.7307], ["O", 0.1617, 0.0092, 0.5474], ["O", 0.0531, 0.6088, 0.3651], ["Y", 0.0914, 0.5449, 0.0181], ["Si", 0.1603, 0.2947, 0.8749], ["O", 0.2722, 0.2179, 0.9296], ["N", 0.9192, 0.773, 0.8695], ["O", 0.1687, 0.9854, 0.0568], ["O", 0.203, 0.2887, 0.4672], ["O", 0.9162, 0.1144, 0.8765], ["O", 0.4166, 0.6338, 0.0923], ["Y", 0.4781, 0.1574, 0.2908], ["O", 0.9545, 0.189, 0.5314], ["Si", 0.8233, 0.8492, 0.7868], ["Si", 0.4314, 0.58, 0.4691], ["O", 0.6094, 0.0821, 0.4263], ["Y", 0.0625, 0.3641, 0.5762], ["N", 0.7107, 0.168, 0.7772], ["Y", 0.7801, 0.4908, 0.0521], ["O", 0.373, 0.8714, 0.7317], ["O", 0.9036, 0.388, 0.4404], ["O", 0.6336, 0.2872, 0.2267], ["Y", 0.07, 0.0847, 0.391], ["O", 0.3989, 0.313, 0.2068], ["O", 0.5796, 0.974, 0.6248], ["Y", 0.2967, 0.8713, 0.5511], ["O", 0.5924, 0.3656, 0.7335], ["O", 0.4843, 0.9643, 0.9389], ["O", 0.4271, 0.5527, 0.858], ["O", 0.4378, 0.926, 0.4387], ["Y", 0.0483, 0.0647, 0.6915], ["O", 0.8225, 0.1903, 0.336], ["N", 0.7316, 0.9392, 0.8798], ["Si", 0.2401, 0.9694, 0.1828], ["O", 0.347, 0.4689, 0.4277], ["O", 0.0656, 0.2962, 0.9867], ["Y", 0.0993, 0.8313, 0.9395], ["O", 0.3293, 0.3965, 0.6422], ["O", 0.6678, 0.8636, 0.4371], ["O", 0.5652, 0.5371, 0.493], ["Y", 0.9844, 0.0948, 0.0696], ["O", 0.8979, 0.4439, 0.6822], ["O", 0.4466, 0.6419, 0.3357], ["Y", 0.4035, 0.3346, 0.8187], ["O", 0.0713, 0.1789, 0.2185]]}, "structure_after_r2scan": {"lattice_angstrom": [[11.747, 0.05, 0.2], [0.05, 11.269, 0.1], [0.2, 0.1, 10.864]], "sites_fractional": [["Si", 0.103, 0.6639, 0.4948], ["O", 0.308, 0.0852, 0.2196], ["Y", 0.5209, 0.4457, 0.2187], ["Y", 0.5741, 0.1851, 0.6097], ["Y", 0.6113, 0.0859, 0.9929], ["Y", 0.8395, 0.8182, 0.5226], ["O", 0.1431, 0.969, 0.8137], ["O", 0.3341, 0.8423, 0.2066], ["O", 0.5416, 0.72, 0.9406], ["O", 0.1371, 0.6617, 0.8506], ["O", 0.1315, 0.5576, 0.5966], ["O", 0.7384, 0.4089, 0.8555], ["Y", 0.8852, 0.5515, 0.3195], ["O", 0.7721, 0.1121, 0.1268], ["Si", 0.5703, 0.9614, 0.4873], ["O", 0.5619, 0.016, 0.1746], ["O", 0.9429, 0.4944, 0.9123], ["Y", 0.6563, 0.6792, 0.3518], ["O", 0.0071, 0.7415, 0.5708], ["Y", 0.3175, 0.0268, 0.8559], ["Si", 0.4887, 0.5907, 0.9792], ["Si", 0.6479, 0.3044, 0.8346], ["Y", 0.9141, 0.3231, 0.8325], ["O", 0.727, 0.7686, 0.7055], ["O", 0.7912, 0.6159, 0.4913], ["O", 0.7391, 0.2999, 0.5328], ["Y", 0.2793, 0.5766, 0.7395], ["O", 0.8376, 0.7573, 0.3133], ["O", 0.8357, 0.3261, 0.1134], ["Y", 0.9801, 0.6159, 0.7522], ["Y", 0.7449, 0.964, 0.2757], ["Si", 0.8551, 0.2679, 0.4554], ["O", 0.5886, 0.5044, 0.031], ["Y", 0.7226, 0.479, 0.6158], ["Y", 0.2665, 0.6443, 0.2421], ["Si", 0.7994, 0.0574, 0.8061], ["O", 0.6645, 0.8032, 0.1779], ["O", 0.1937, 0.4708, 0.1682], ["O", 0.2131, 0.7366, 0.4443], ["Si", 0.3394, 0.3512, 0.4993], ["Si", 0.7582, 0.239, 0.201], ["O", 0.3838, 0.6607, 0.5865], ["Y", 0.8193, 0.7879, 0.0503], ["O", 0.9117, 0.9568, 0.385], ["N", 0.8608, 0.9666, 0.6938], ["Y", 0.5477, 0.8518, 0.784], ["O", 0.9113, 0.6141, 0.1209], ["O", 0.5551, 0.2729, 0.9447], ["O", 0.7073, 0.5226, 0.2442], ["N", 0.0902, 0.2608, 0.741], ["Y", 0.2237, 0.2784, 0.1615], ["Y", 0.0122, 0.8083, 0.2535], ["O", 0.4436, 0.2567, 0.4761], ["O", 0.1446, 0.9365, 0.2796], ["N", 0.9479, 0.9129, 0.094], ["O", 0.2103, 0.4272, 0.8693], ["O", 0.1366, 0.7153, 0.1161], ["Y", 0.4965, 0.8388, 0.1096], ["O", 0.4288, 0.1568, 0.7456], ["O", 0.1578, 0.012, 0.5432], ["O", 0.0561, 0.6173, 0.3652], ["Y", 0.089, 0.543, 0.0262], ["Si", 0.1541, 0.2932, 0.8729], ["O", 0.2628, 0.2161, 0.9299], ["N", 0.906, 0.7642, 0.8635], ["O", 0.2196, 0.9629, 0.0399], ["O", 0.2186, 0.3081, 0.4491], ["O", 0.9113, 0.1174, 0.8719], ["O", 0.4115, 0.6111, 0.1062], ["Y", 0.4697, 0.1455, 0.2959], ["O", 0.9532, 0.1922, 0.5286], ["Si", 0.8111, 0.8489, 0.7893], ["Si", 0.4456, 0.5897, 0.4753], ["O", 0.6225, 0.0805, 0.4185], ["Y", 0.0686, 0.3672, 0.5626], ["N", 0.7101, 0.1751, 0.7917], ["Y", 0.7793, 0.4947, 0.0415], ["O", 0.3692, 0.8749, 0.7309], ["O", 0.927, 0.3858, 0.4158], ["O", 0.6272, 0.2747, 0.2249], ["Y", 0.0586, 0.0755, 0.3877], ["O", 0.4009, 0.3075, 0.2048], ["O", 0.5828, 0.9835, 0.6319], ["Y", 0.2953, 0.8805, 0.5491], ["O", 0.5764, 0.3571, 0.7178], ["O", 0.4799, 0.9613, 0.9428], ["O", 0.4224, 0.535, 0.866], ["O", 0.4408, 0.9534, 0.4449], ["Y", 0.0407, 0.0656, 0.6941], ["O", 0.8233, 0.2003, 0.3282], ["N", 0.7288, 0.941, 0.8909], ["Si", 0.2526, 0.9587, 0.1844], ["O", 0.3742, 0.4761, 0.4182], ["O", 0.0586, 0.2878, 0.9867], ["Y", 0.0903, 0.8374, 0.9493], ["O", 0.3306, 0.3981, 0.6418], ["O", 0.6585, 0.8575, 0.4427], ["O", 0.5732, 0.547, 0.507], ["Y", 0.9676, 0.1148, 0.0722], ["O", 0.9101, 0.4468, 0.6691], ["O", 0.4639, 0.6612, 0.3425], ["Y", 0.4, 0.3276, 0.8247], ["O", 0.0721, 0.1757, 0.2176]]}, "run_times": ["r²SCAN and HSE06 on the channel's crystal in our DFT code (4 atoms): 11 s on 16 vCPUs (Intel Xeon).", "melt, quench and vibrations of the glass with PET-MAD, 6 runs (103 atoms): 1,673 to 2,345 s each on 4 vCPUs (AMD EPYC).", "r²SCAN relaxation of the glass in our DFT code, 6 runs (103 atoms): 147 to 451 s each on 16 vCPUs (AMD EPYC, Intel Xeon).", "levels of the glass in our DFT code, once with HSE06 and twice with dielectric-dependent PBE0, 6 runs (103 atoms): 207 to 325 s each on 16 vCPUs (AMD EPYC, Intel Xeon).", "melt and quench of the insulator on the channel with PET-MAD, 10 runs (287 atoms): 1,504 to 4,053 s each on 16 vCPUs (AMD EPYC).", "r²SCAN relaxation of the stack in our DFT code, 10 runs (377 atoms): 368 to 850 s each on 16 vCPUs (AMD EPYC, Intel Xeon)."]}